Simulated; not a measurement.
{"formula": "Mg2TcO4", "space_group": "Imm2", "property": "refractive index and optical absorption", "method": {"name": "r²SCAN by independent particles, moved to HSE06's gap, without excitons, local fields, phonons or spin–orbit coupling", "program": "dft", "known_error": "We have no test on magnets, and in our tests on 54 other crystals with direct gaps over 1.2 eV, it missed the refractive index measured below the gap by 3% on average."}, "notes": ["In a magnet one shift for all transitions is crude, and those within an ion's own shell, which colour many such crystals, are missing.", "The onsets share the error of HSE06's gap. In our one test on a magnet of a 4d or 5d metal HSE06's gap was about 2 eV wider than the measured one, and in 44 magnetic insulators of 3d metals it missed by 0.7 eV on average.", "The remaining notes are on the crystal's structure and ground state.", "r²SCAN can choose the wrong magnetic order, or give one to a crystal that really has none."], "caution": "Some of these results are doubtful; see the notes after them.", "structure": {"cell": {"a": 5.771, "b": 6.042, "c": 8.735}, "sites": [["Mg", "2a", 0, 0, 0], ["Mg", "2b", 0, 0.5, 0.2304], ["Mg", "4d", 0, 0.2446, 0.6015], ["Tc", "4c", 0.2741, 0, 0.3567], ["O", "4c", 0.244, 0, 0.5845], ["O", "4c", 0.2707, 0, 0.1286], ["O", "4d", 0, 0.223, 0.3617], ["O", "4d", 0, 0.2449, 0.8476]], "relaxed_in": "r²SCAN", "starting_structure": "a calculated one from the Materials Project"}, "values": {"refractive_index_at_long_wavelengths": 2.1, "electronic_permittivity": 4.42, "refractive_index_at_589_nm": 2.18, "refractive_index_at_589_nm_by_polarisation": {"along a": 2.42, "along b": 1.98, "along c": 2.13}, "birefringence_at_long_wavelengths": 0.351, "birefringence_at_589_nm": 0.437, "abbe_number": 17, "onset_of_direct_absorption_at_1_per_μm_eV": 3.3, "onset_above_band_gap_eV": 0.16, "onset_of_direct_absorption_at_10_per_μm_eV": 3.67, "direct_absorption_at_589_nm_per_μm": 0, "efficiency_of_an_ideal_solar_cell_0.5_μm_thick_by_direct_absorption_percent": 2.2}, "ground_state": {"method": "r²SCAN", "program": "dft", "energy_above_hull_meV_per_atom": 0, "magnetic_order": "antiferromagnetic"}, "notes_on_the_results": {"notes": ["Every transition is moved up by 1.35 eV, which makes the least direct gap 3.24 eV, as in HSE06. The band gap in HSE06 is 3.14 eV, and without phonons nothing is absorbed between the two.", "The transition across r²SCAN's least direct gap is forbidden or nearly so: its Kane energy 2|p|²/m is under 0.01 eV. The first transition at that point whose mean Kane energy is 1 eV or more lies 1.47 eV higher.", "Some polarisation reaches 1 per μm at 3.24 eV, and at 3.41 eV all of them do, a spread of 0.17 eV. By axis, it is first reached at 3.37 eV along a, 3.25 eV along b and 3.37 eV along c.", "Up to 10 eV, the mean ε₂, smoothed by 0.1 eV, has peaks of 2.3 at 3.8 eV, 6.9 at 4.7 eV, 2.8 at 6.1 eV and 7.0 at 8.4 eV.", "Sunlight (AM1.5G) offers 1.2 mA/cm² above the band gap of 3.14 eV, of which a film 500 nm thick on a mirror, with no reflection at its front, absorbs 0.8 by direct transitions. With only the radiative loss of a perfect absorber with that gap, a film's efficiency would be 2.2%.", "The order of its spins splits polarisations that the given structure makes alike, so the spread of the onsets is unsure, and the birefringence may owe something to that order.", "The remaining notes are on the crystal's structure and ground state.", "The crystal's relaxation began in space group Imma with 14 atoms in the primitive cell, and didn't keep that symmetry.", "Without a U, the gap in r²SCAN of a compound with moments on an open d shell can be several times too narrow."]}, "run_times": {"this_property": ["HSE06 single point with band energies (28 atoms, 30 k-points, bands at 5 k-points, spin-polarised): 2.6 min on 16 vCPUs (Intel Xeon).", "r²SCAN single point with independent-particle optics (28 atoms, 180 k-points, 210 bands, k·p interpolation between the k-points, spin-polarised): 3.1 min on 16 vCPUs (Intel Xeon).", "r²SCAN single point with independent-particle optics (28 atoms, 180 k-points, 1 k-point for the optics, 58 empty bands, spin-polarised): 2.1 min on 16 vCPUs (Intel Xeon).", "Together these used 2.1 vCPU-hours."]}}